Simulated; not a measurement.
{"formula": "Rh8Pt2Al", "space_group": "C2/m", "property": "plasma frequency and Fermi velocity", "method": {"name": "r²SCAN", "program": "The DFT code and BoltzTraP2 26.3.1", "known_error": "In our tests on 28 metals, its plasma frequencies missed the measured ones by 13% in the median and were mostly too high, most of all in the magnets Fe and FeSn, at 1.7 and 2.6 times the measured."}, "notes": ["BoltzTraP2 interpolated the bands from 7676 irreducible k-points. The sums over the Fermi surface are at 300 K, without spin–orbit coupling. The plasma frequency is Drude's, unscreened. All electrons are taken to have one mean free path λ, which isn't calculated. Correlations that make electrons heavier are left out."], "values": {"plasma_frequency_eV": 3.86, "rms_fermi_velocity_1e5_m_per_s": 2.66, "resistivity_times_mean_free_path_1e-16_ohm_m2": 9.61, "lowest_plasma_frequency_eV": 3.37, "highest_plasma_frequency_eV": 4.38, "resistivity_times_mean_free_path_along_best_axis_1e-16_ohm_m2": 7.46, "resistivity_times_mean_free_path_along_worst_axis_1e-16_ohm_m2": 12.9}, "structure": {"cell": {"a": 13.774, "b": 3.83, "c": 6.039, "beta": 105.18}, "sites": [["Rh", "4i", 0.0885, 0, 0.4497], ["Rh", "4i", 0.179, 0, 0.9124], ["Rh", "4i", 0.3657, 0, 0.8212], ["Rh", "4i", 0.4567, 0, 0.2705], ["Pt", "4i", 0.2751, 0, 0.361], ["Al", "2a", 0, 0, 0]], "relaxed_in": "r²SCAN", "starting_structure": "a calculated one from the Alexandria database"}, "ground_state": {"method": "r²SCAN", "program": "dft", "energy_above_hull_meV_per_atom": 40, "magnetic_order": "none"}, "notes_on_the_results": {"notes": ["The plasma frequency is 4.38 eV along b, 3.77 at 22° from the normal to the ab plane and 3.37 along [10−1], with a root mean square of 3.86. On their own k-mesh, these sums have 1.13 states per eV and atom at the Fermi level.", "The resistivity times λ is 7.46 × 10⁻¹⁶ Ω m² along b, 9.99 at 23° from the normal to the ab plane and 12.9 at 2° from [10−1], with a harmonic mean of 9.61."]}, "run_times": {"this_property": ["r²SCAN single point with band energies, 19 runs (11 atoms, 336 k-points): from 12 s (bands at 384 k-points) to 47 s (bands at 959 k-points) on 16 vCPUs, summing to 7.1 min.", "BoltzTraP2, band interpolation and Boltzmann transport, 4 runs (11 atoms, 11 bands): from 3 s (152 irreducible k-points) to 44 s (2,799 irreducible k-points) on 4 vCPUs (AMD EPYC), summing to 59 s.", "BoltzTraP2, band interpolation and Boltzmann transport (11 atoms, 11 bands, 7,676 irreducible k-points): 2.4 min on 32 vCPUs (Intel Xeon).", "Together these used 3.3 vCPU-hours."]}}